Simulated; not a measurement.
{"formula": "Co2VSe4", "space_group": "Cm", "property": "band gap", "method": {"name": "HSE06, without phonons or spin–orbit coupling", "program": "dft", "known_error": "In our tests HSE06 and r²SCAN disagreed on which magnets are half-metals, as on Co₂MnSi and Co₂FeSi, and we have no test of one spin's gap against measurement."}, "notes": ["HSE06 exaggerates a metal's splitting of the spins, and can make a half-metal of one that really has no such gap, or no moments.", "The calculation keeps the crystal's symmetry, so it could miss a gap that needs orbitals or charges to order, or atoms to pair.", "The remaining notes are on the crystal's structure and ground state.", "Without a U, r²SCAN can turn an insulating sulfide or selenide with moments into a metal, as r²SCAN did GaV₄S₈ in our tests, though most such metals had no gap in HSE06 either.", "r²SCAN can give a metal moments that are too large, or that the real one lacks, and can choose the wrong order."], "caution": "The crystal's structure or ground state is in some doubt; see the notes after the results.", "values": {"band_gap_eV": 0.0, "gap_of_one_spin_eV": 1.98}, "structure": {"cell": {"a": 12.635, "b": 3.556, "c": 6.036, "beta": 117.18}, "sites": [["Co", "2a", 0, 0, 0], ["Co", "2a", 0.2731, 0, 0.3108], ["V", "2a", 0.5146, 0, 0.6116], ["Se", "2a", 0.1492, 0, 0.8658], ["Se", "2a", 0.3697, 0, 0.7602], ["Se", "2a", 0.626, 0, 0.3196], ["Se", "2a", 0.9003, 0, 0.278]], "relaxed_in": "r²SCAN", "starting_structure": "a calculated one from the Alexandria database"}, "ground_state": {"method": "r²SCAN", "program": "dft", "energy_above_hull_meV_per_atom": 56, "band_gap_eV": 0.0, "magnetic_order": "ferromagnetic"}, "notes_on_the_results": {"notes": ["It is a half-metal in HSE06: the minority spin has a gap of 1.98 eV, with the Fermi level about 0.3 eV above the gap's lower edge.", "In r²SCAN it is a half-metal too.", "The remaining notes are on the crystal's structure and ground state.", "Another structure of this formula, one from the Materials Project in space group C2/m, lies 16 meV per atom below the crystal."]}, "run_times": {"this_property": ["HSE06 single point with band energies, 2 runs (7 atoms, 135 k-points, bands at 15 k-points, spin-polarised): 68 s to 2.2 min each on 16 vCPUs.", "PBEsol+U single point, 6 runs (7 atoms, 36 k-points, spin-polarised): 5 to 11 s each on 4 vCPUs (Intel Xeon), summing to 48 s.", "PBEsol+U search for the lowest filling of the orbitals (7 atoms, 36 k-points, spin-polarised, light settings): 42 s on 4 vCPUs (Intel Xeon).", "Together these used 60 vCPU-minutes."]}}